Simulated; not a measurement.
{"formula": "CsNa2Pb2Br7", "space_group": "I4/mmm", "property": "electric field gradients and quadrupole couplings", "method": {"name": "r²SCAN+rVV10", "program": "dft", "known_error": "In our tests on 74 crystals, 83 quadrupole couplings of various elements lay typically 10% from the measured ones, and within 25% four times in five, though small ones can be far off."}, "notes": ["The gradients are for atoms at rest. Vzz is the tensor's principal value of largest size. A coupling is the size of eQVzz/h, for the isotope's tabulated quadrupole moment Q (Stone, IAEA, INDC(NDS)-0833, 2021). A site's number counts its element's sites in the structure's order.", "Spin–orbit coupling is left out, which can move the gradients at and beside Pb. In our tests it moved some heavy elements' by next to nothing, and Bi's in Bi₂Se₃ by over half.", "We haven't compared a gradient at Pb with measurement, so the known error doesn't cover it.", "The remaining notes are on the crystal's structure and ground state.", "Without spin–orbit coupling, the gap in r²SCAN+rVV10 of a halide of Tl or Pb is typically about 10% too narrow.", "With spin–orbit coupling a gap in r²SCAN+rVV10 is usually too narrow, so it needn't be nearer the real one than the gap without."], "structure": {"cell": {"a": 5.938, "c": 23.34}, "sites": [["Cs", "2a", 0, 0, 0], ["Na", "4d", 0, 0.5, 0.25], ["Pb", "4e", 0, 0, 0.3749], ["Br", "2b", 0, 0, 0.5], ["Br", "4e", 0, 0, 0.2455], ["Br", "8g", 0, 0.5, 0.1207]], "relaxed_in": "r²SCAN+rVV10", "starting_structure": "a calculated one from the Alexandria database"}, "values": {"sites": {"Cs": {"Vzz_1e21_V_per_m2": -1.01, "asymmetry": 0.0, "isotope": "133Cs", "quadrupole_coupling_size_MHz": 0.084, "highest_NQR_line_MHz": 0.018}, "Na": {"Vzz_1e21_V_per_m2": 0.027, "asymmetry": 0.0, "isotope": "23Na", "quadrupole_coupling_size_MHz": 0.067, "highest_NQR_line_MHz": 0.033}, "Pb": {"Vzz_1e21_V_per_m2": -2.7, "asymmetry": 0.0}, "Br1": {"Vzz_1e21_V_per_m2": 20.1, "asymmetry": 0.0, "Vzz_axis": "along c (towards a neighbouring Pb)", "isotope": "79Br", "quadrupole_coupling_size_MHz": 150, "highest_NQR_line_MHz": 74.9}, "Br2": {"Vzz_1e21_V_per_m2": 3.86, "asymmetry": 0.0, "Vzz_axis": "along c (towards a neighbouring Pb)", "isotope": "79Br", "quadrupole_coupling_size_MHz": 28.8, "highest_NQR_line_MHz": 14.4}, "Br3": {"Vzz_1e21_V_per_m2": 19.7, "asymmetry": 0.37, "Vzz_axis": "at right angles to c (towards a neighbouring Pb)", "isotope": "79Br", "quadrupole_coupling_size_MHz": 147, "highest_NQR_line_MHz": 75.3}}}, "ground_state": {"method": "r²SCAN+rVV10", "program": "dft", "energy_above_hull_meV_per_atom": 42, "magnetic_order": "none"}, "notes_on_the_results": {"notes": ["By Löwdin's projections, Br1's p orbital along the axis of Vzz holds 1.65 electrons, and the two across it 1.89 each on average; Br2's p orbital along the axis of Vzz holds 1.81 electrons, and the two across it 1.91 each on average; Br3's p orbital along the axis of Vzz holds 1.66 electrons, and the two across it 1.91 each on average. These counts move charge from anions to cations, so they compare only between sites with like neighbours, and to about 0.03 electron. In our tests such counts followed large changes of a gradient, but not always those of about 10%.", "The remaining notes are on the crystal's structure and ground state.", "The crystal's relaxation began in space group Imm2 with 12 atoms in the primitive cell, and ended within 0.03 Å of the higher symmetry of space group I4/mmm."]}, "run_times": {"this_property": ["r²SCAN+rVV10 single point with electric field gradients (12 atoms, 100 k-points): 54 s on 4 vCPUs (Intel Xeon).", "r²SCAN+rVV10 single point (12 atoms, 100 k-points): 64 s on 4 vCPUs (Intel Xeon).", "Together these used 7.9 vCPU-minutes."]}}